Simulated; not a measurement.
{"formula": "AgAlTeS", "space_group": "I2_12_12_1", "property": "Seebeck coefficient against doping and temperature", "of": {"carriers": "electrons"}, "method": {"name": "Boltzmann equation at a constant relaxation time, on r²SCAN's bands with spin–orbit coupling and without rVV10", "program": "The DFT code and BoltzTraP2 26.3.1", "known_error": "In our only tests with gaps over 1 eV in r²SCAN, on three oxides and TiCoSb, whose gaps reach 2.2 eV, it fell short of all 14 measured coefficients, typically by a third."}, "notes": ["BoltzTraP2 interpolated the bands from 179 k-points that symmetry leaves distinct, and misses further points near the edges by about 1 meV.", "Each mass is that of one parabolic band with as many electrons and the same conductivity or Seebeck coefficient.", "The values without an axis are for grains of all orientations side by side.", "While one sign of carrier conducts, the coefficient depends on how the relaxation time changes with energy, and not on its length. The second set of values has scattering in proportion to the density of states, which in doped crystals missed measurements by more, nearly always falling short, and sometimes had the wrong sign.", "The highest power factor is sought among the dopings of 10¹⁷ to 10²¹ per cm³ that give the coefficient the carriers' own sign, and leave the Fermi level within 0.5 eV of the gap.", "Doping only moves the Fermi level in the static crystal's bands, which is crude at 10²¹ per cm³. Phonon drag and polarons are left out, and whether the crystal can be so doped or so heated isn't calculated.", "The remaining notes are on the crystal's structure and ground state.", "r²SCAN+rVV10 puts Cu's and Ag's filled d levels too high, so such a compound's gap is typically 0.6 to 1.1 eV too narrow, and can close."], "caution": "Some of these results are doubtful; see the notes after them.", "structure": {"cell": {"a": 5.844, "b": 6.264, "c": 11.018}, "sites": [["Ag", "4c", 0, 0.25, 0.0933], ["Al", "4c", 0, 0.25, 0.6125], ["Te", "4a", 0.2596, 0, 0.25], ["S", "4b", 0.25, 0.5547, 0]], "relaxed_in": "r²SCAN+rVV10", "starting_structure": "a calculated one from the Open Quantum Materials Database"}, "values": {"net_doping_per_cm3": [1e+18, 1e+19, 1e+20, 1e+21], "seebeck_coefficient_microvolt_per_K": {"300 K": [-305, -130, -36, null], "600 K": [-397, -208, -71, null], "900 K": [-454, -261, -104, null]}, "seebeck_coefficient_with_scattering_by_density_of_states_microvolt_per_K": {"300 K": [-254, -90, -15, null], "600 K": [-342, -157, -34, null], "900 K": [-395, -203, -54, null]}, "seebeck_coefficient_by_axis_microvolt_per_K": {"a": {"300 K": [-305, -130, -36, null], "600 K": [-397, -208, -71, null], "900 K": [-453, -260, -104, null]}, "b": {"300 K": [-306, -131, -36, null], "600 K": [-398, -209, -71, null], "900 K": [-455, -262, -104, null]}, "c": {"300 K": [-305, -130, -36, null], "600 K": [-397, -208, -71, null], "900 K": [-454, -261, -104, null]}}, "conductivity_over_relaxation_time_1e18_per_ohm_m_s": {"300 K": [0.12, 1.1, 9.2, null], "600 K": [0.11, 1.1, 9.0, null], "900 K": [0.1, 1.0, 8.7, null]}, "conductivity_over_relaxation_time_by_axis_1e18_per_ohm_m_s": {"a": {"300 K": [0.11, 1.0, 8.1, null], "600 K": [0.098, 0.95, 8.0, null], "900 K": [0.091, 0.89, 7.7, null]}, "b": {"300 K": [0.11, 1.1, 9.0, null], "600 K": [0.11, 1.0, 8.8, null], "900 K": [0.1, 0.98, 8.5, null]}, "c": {"300 K": [0.13, 1.3, 10, null], "600 K": [0.12, 1.2, 10, null], "900 K": [0.12, 1.1, 9.8, null]}}, "undoped_seebeck_coefficient_microvolt_per_K": {"900 K": -576}, "undoped_seebeck_coefficient_with_scattering_by_density_of_states_microvolt_per_K": {"900 K": -818}, "undoped_seebeck_coefficient_by_axis_microvolt_per_K": {"a": {"900 K": -450}, "b": {"900 K": -618}, "c": {"900 K": -652}}, "undoped_conductivity_over_relaxation_time_1e18_per_ohm_m_s": {"900 K": 0.00064}, "undoped_conductivity_over_relaxation_time_by_axis_1e18_per_ohm_m_s": {"a": {"900 K": 0.00061}, "b": {"900 K": 0.0006}, "c": {"900 K": 0.00069}}, "undoped_carriers_of_each_sign_per_cm3": {"900 K": 5200000000000000.0}, "fermi_level_above_the_conduction_band_bottom_eV": {"300 K": [-0.02, 0.06, 0.29, null], "600 K": [-0.11, 0.03, 0.28, null], "900 K": [-0.21, -0.02, 0.27, null]}, "conductivity_mass_in_electron_masses": {"300 K": [0.24, 0.25, 0.31, null], "600 K": [0.26, 0.26, 0.31, null], "900 K": [0.28, 0.28, 0.32, null]}, "seebeck_mass_in_electron_masses": {"300 K": [0.23, 0.23, 0.26, null], "600 K": [0.24, 0.24, 0.26, null], "900 K": [0.25, 0.25, 0.27, null]}, "highest_power_factor_over_relaxation_time_1e10_W_per_m_K2_s": {"300 K": 1.9, "600 K": 5.3, "900 K": 9.6}, "doping_at_that_power_factor_per_cm3": {"300 K": 1e+19, "600 K": 3e+19, "900 K": 6e+19}, "seebeck_coefficient_at_that_power_factor_microvolt_per_K": {"300 K": -130, "600 K": -136, "900 K": -131}, "gap_of_these_bands_eV": 1.46}, "ground_state": {"method": "r²SCAN+rVV10", "program": "dft", "energy_above_hull_meV_per_atom": 66, "magnetic_order": "none"}, "notes_on_the_results": {"notes": ["The bands have a gap of 1.46 eV, against a gap of 1.48 eV without spin–orbit coupling.", "Within 0.3 eV of their bottom, the conduction bands have minima at Γ (one valley).", "The undoped values hang on the gap, and the coefficient above all on the assumption that electrons and holes have the same relaxation time. At 900 K they hold only for a perfect crystal, since a real one's defects can outnumber so few carriers. At 900 K the coefficient can be tens of μV/K off, since the sums count no state over 18 kT from the Fermi level. At 300 and 600 K the gap is too wide for the sums to give them.", "A null Seebeck coefficient at one doping is where the Fermi level would lie over 0.5 eV beyond the gap, which wasn't calculated."]}, "run_times": {"this_property": ["r²SCAN single point, 2 runs (8 atoms): 8 s (48 k-points) and 12 s (200 k-points) on 4 vCPUs (AMD EPYC).", "r²SCAN single point with band energies, 3 runs (8 atoms, 48 k-points): from 8 s (bands at 15 k-points) to 18 s (bands at 76 k-points) on 4 vCPUs (AMD EPYC), summing to 35 s.", "r²SCAN+SOC single point with band energies, 3 runs (8 atoms, 48 k-points): from 13 s (bands at 40 k-points) to 26 s (bands at 120 k-points) on 16 vCPUs (AMD EPYC), summing to 54 s.", "BoltzTraP2, band interpolation and Boltzmann transport (8 atoms, 10 bands, 179 irreducible k-points): 6 s on 4 vCPUs (AMD EPYC).", "BoltzTraP2, band interpolation and search for valleys (8 atoms, 10 bands, 179 irreducible k-points): 2 s on 4 vCPUs (AMD EPYC).", "Together these used 19 vCPU-minutes."]}}